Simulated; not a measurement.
{"formula": "Ca8Mn5Ti3O24", "space_group": "P4/mmm", "property": "refractive index and optical absorption", "method": {"name": "r²SCAN+U by independent particles, moved to HSE06's gap, without excitons, local fields, phonons or spin–orbit coupling", "program": "dft", "known_error": "We have no test on magnets, and in our tests on 54 other crystals with direct gaps over 1.2 eV, it missed the refractive index measured below the gap by 3% on average."}, "notes": ["The onsets share the error of HSE06's gap. In our tests on 44 magnetic insulators of 3d metals, HSE06 missed the measured gap, mostly an edge of absorption, by 0.7 eV on average, and was usually too wide.", "The remaining notes are on the crystal's structure and ground state.", "In our tests on oxides, the gap in r²SCAN with a U missed measured ones by 0.5 eV on average, and was about as often too wide as too narrow.", "r²SCAN+U can choose the wrong magnetic order, or give one to a crystal that really has none."], "caution": "Some of these results are doubtful; see the notes after them.", "structure": {"cell": {"a": 7.557, "c": 7.55}, "sites": [["Ca", "8r", 0.2481, 0.2481, 0.2442], ["Mn", "1a", 0, 0, 0], ["Mn", "1b", 0, 0, 0.5], ["Mn", "1c", 0.5, 0.5, 0], ["Mn", "2f", 0, 0.5, 0], ["Ti", "1d", 0.5, 0.5, 0.5], ["Ti", "2e", 0, 0.5, 0.5], ["O", "2g", 0, 0, 0.2486], ["O", "2h", 0.5, 0.5, 0.2446], ["O", "4i", 0, 0.5, 0.2446], ["O", "4l", 0.2495, 0, 0], ["O", "4m", 0.2456, 0, 0.5], ["O", "4n", 0.2496, 0.5, 0], ["O", "4o", 0.2494, 0.5, 0.5]], "relaxed_in": "r²SCAN+U (U = 1.7 eV on Mn and 1.4 eV on Ti)", "starting_structure": "a calculated one from the Materials Project"}, "values": {"refractive_index_at_long_wavelengths": 2.39, "electronic_permittivity": 5.72, "refractive_index_at_589_nm": 2.58, "refractive_index_at_589_nm_by_polarisation": {"across c": 2.6, "along c": 2.54}, "birefringence_at_long_wavelengths": 0.024, "birefringence_at_589_nm": 0.062, "abbe_number": null, "onset_of_direct_absorption_at_1_per_μm_eV": 2.51, "onset_above_band_gap_eV": 0.67, "onset_of_direct_absorption_at_10_per_μm_eV": 2.96, "direct_absorption_at_589_nm_per_μm": 0, "efficiency_of_an_ideal_solar_cell_0.5_μm_thick_by_direct_absorption_percent": 8.1}, "ground_state": {"method": "r²SCAN+U", "program": "dft", "energy_above_hull_meV_per_atom": 61, "magnetic_order": "ferrimagnetic"}, "notes_on_the_results": {"notes": ["Every transition is moved up by 1.05 eV, which makes the least direct gap 1.84 eV, as in HSE06. That is also its band gap. The calculated cell is nearly 4 copies of a smaller one, whose bands it folds together, so the least direct gap here may be an indirect gap of that smaller cell.", "The transition across r²SCAN+U's least direct gap, at Γ in this cell's folded zone, is forbidden or nearly so: its Kane energy 2|p|²/m is under 0.01 eV. The first transition at that point whose mean Kane energy is 1 eV or more lies 0.66 eV higher.", "Direct absorption that is under 1 per μm, but can still matter in a thick piece, begins at the least direct gap of 1.84 eV.", "Some polarisation reaches 1 per μm at 2.49 eV, and at 2.83 eV all of them do, a spread of 0.34 eV. By axis, it is first reached at 2.49 eV across c and 2.83 eV along c.", "Up to 9 eV, the mean ε₂, smoothed by 0.1 eV, has peaks of 4.0 at 3.4 eV, 8.0 at 5.2 eV and 6.6 at 6.1 eV.", "The mean index rises by 0.2290 from 656 to 486 nm, for an Abbe number of 6.9, which doesn't count, since the crystal absorbs at or near those wavelengths.", "Sunlight (AM1.5G) offers 18.6 mA/cm² above the band gap of 1.84 eV, of which a film 500 nm thick on a mirror, with no reflection at its front, absorbs 5.9. With only the radiative loss of a perfect absorber with that gap, a film's efficiency would be 8.1%. That is as uncertain as the absorption near the edge.", "The shift exceeds the gap that it corrects, so the strength of the absorption near the edge is uncertain. Where that absorption is strong, the index is uncertain too, even at long wavelengths. In a magnet one shift for all transitions is crude, and those within an ion's own shell, which colour many such crystals, are missing."]}, "run_times": {"this_property": ["HSE06 single point with band energies (40 atoms, 3×3×3 k-mesh, bands at 4 k-points, spin-polarised): 80 s on 32 vCPUs (Intel Xeon).", "r²SCAN+U single point with independent-particle optics (40 atoms, 150 k-points, 351 bands, k·p interpolation between the k-points, spin-polarised): 6.7 min on 16 vCPUs (Intel Xeon).", "r²SCAN+U single point with independent-particle optics (40 atoms, 150 k-points, 1 k-point for the optics, 129 empty bands, spin-polarised): 74 s on 16 vCPUs (AMD EPYC).", "Together these used 2.8 vCPU-hours."]}}